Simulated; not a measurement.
{"formula": "MnFeCo14", "space_group": "Cmmm", "property": "orbital make-up of the electronic states", "method": {"name": "r²SCAN, with Löwdin's projections of the states", "program": "our DFT code", "known_error": "In our tests on 61 crystals, our DFT code and VASP agreed within 0.05 eV on a centre and 1 point on a share nine times in ten, but another choice of orbitals often changes a share by 10 to 60% of itself, and typically moves a centre by 0.1 eV, or by 0.3 for an early metal's d and 0.7 for a metal's p."}, "notes": ["Our DFT code projects the states on free atoms' orbitals, made orthogonal by Löwdin's method, and our own script averages over energy, so counts and shares are approximate.", "A shell's centre is the mean energy of the middle 80% of its filled states, over all its element's atoms, and its marks are the means around their 10% and 90% points. Its count includes its share of the bonds, so a formally empty shell has one too.", "Energies are from the Fermi level, and states are counted down to −12 eV. A shell may have gaps between its marks, so its centre is a mean and needn't be a level. Weight in a distant band can pull a mark far out, and the centre too.", "Densities of states are of both spins, and are converged to about 5%, except beside narrow peaks and in dips. Those at the Fermi level are averaged over about 0.1 eV, so beside a steep edge they take in its tail.", "The rest of the states lies in shells that aren't named, such as most elements' outer s, or in no orbital, as between the atoms. Most metals' empty p shells aren't projected on, so their neighbours' counts and shares take in part of that weight.", "The remaining notes are on the crystal's structure and ground state.", "r²SCAN puts the magnetic metals Cr, Fe and Co too low in energy beside many of their compounds, so one that has been made can seem unstable, most of all where that element is among its competing phases.", "r²SCAN can give a metal moments that are too large, or that the real one lacks, and can choose the wrong order."], "caution": "The crystal's structure or ground state is in some doubt; see the notes after the results.", "values": {"filled_shells": {"Mn 3d": {"electrons_per_atom": 5.8, "centre_eV": -2.48, "lower_mark_eV": -4.9, "upper_mark_eV": -1.1}, "Fe 3d": {"electrons_per_atom": 6.7, "centre_eV": -3.33, "lower_mark_eV": -5.4, "upper_mark_eV": -1.5}, "Co 3d": {"electrons_per_atom": 7.7, "centre_eV": -3.21, "lower_mark_eV": -5.3, "upper_mark_eV": -1.4}}, "states_at_the_fermi_level_per_eV_per_atom": 0.83, "mean_states_per_eV_per_atom_in_ranges_from_the_fermi_level": {"−1.5 to 0 eV": 0.58, "−0.3 to 0 eV": 0.74, "0 to 0.3 eV": 0.94, "0 to 1.5 eV": 1.17}, "shares_at_the_fermi_level_percent": {"Co 3d": 82, "Fe 3d": 3, "Mn 3d": 2, "the rest": 12}, "states_at_the_fermi_level_per_eV_per_atom_of_its_element": {"Mn 3d": 0.33, "Fe 3d": 0.44, "Co 3d": 0.77}}, "structure": {"cell": {"a": 5.633, "b": 7.957, "c": 7.968}, "sites": [["Mn", "2a", 0, 0, 0], ["Fe", "2b", 0.5, 0, 0], ["Co", "2c", 0.5, 0, 0.5], ["Co", "2d", 0, 0, 0.5], ["Co", "4e", 0.25, 0.25, 0], ["Co", "4f", 0.25, 0.25, 0.5], ["Co", "8n", 0, 0.2489, 0.251], ["Co", "8o", 0.2532, 0, 0.2528]], "relaxed_in": "r²SCAN", "starting_structure": "a calculated one from the Alexandria database"}, "ground_state": {"method": "r²SCAN", "program": "our DFT code", "energy_above_hull_meV_per_atom": 2, "magnetic_order": "ferromagnetic"}, "notes_on_the_results": {"notes": ["Within 1.5 eV of the Fermi level the density of states, per eV and atom and averaged over about 0.1 eV, is highest (1.50) at +0.70 eV. It stays above half of that from −0.13 to +1.43 eV. Within 1.5 eV of the Fermi level it is lowest (0.28) at −0.80 eV.", "The remaining notes are on the crystal's structure and ground state.", "The crystal's relaxation moved far from the starting structure.", "The crystal's relaxation began in space group Amm2 with 16 atoms in the primitive cell, and ended within 0.03 Å of the higher symmetry of space group Cmmm."]}, "run_times": {"this_property": ["Our DFT code, r²SCAN single point with density of states (16 atoms, 320 k-points, 1,764-point k-mesh for the density of states, spin-polarised): 2.2 min on 16 vCPUs (AMD EPYC)."]}}